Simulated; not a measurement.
{"title": "Zn dissolved in ZrB₂", "series": ["Guests in ZrB₂, between the sites", "Guests in ZrB₂, on the B site", "Guests in ZrB₂, on the Zr site", "Zn in conducting borides, oxides and phosphides, between the sites", "Zn in conducting borides, oxides and phosphides, on a metal's site", "Zn in conducting borides, oxides and phosphides, on a non-metal's site"], "method": "Plane-wave PAW DFT in our DFT code, in a neutral periodic cell of the ideal crystal, of fixed size, at 0 K, with no zero-point energy or spin–orbit coupling. The learned potential PET-OMat-S 1.0 proposed starting structures, and gives none of the values. r²SCAN relaxed them with quicker settings: a 2×2×2 k-mesh, a smearing of 0.2 eV, coarser grids, larger cores for a host's late metals, and plane waves that fade out around 390 eV. r²SCAN's energies are single points at those structures, on a 5×5×5 mesh (interpolated from a coarser one) with that cutoff at 390 eV and a search for lower electronic and magnetic states, and are extrapolated from a smearing of 0.1 eV to none. PBEsol, RPBE and optB86b-vdW gave single points on the coarse mesh, with spin only where r²SCAN has moments and with those structures stretched to each one's own lattice, and take r²SCAN's correction for the mesh.", "definitions": "A solution energy is that of putting one guest atom in the crystal, and is positive where that costs energy. The guest comes from hexagonal close-packed Zn. A removed host atom goes to a reservoir at either of two limits. Each is where the host meets that pure element (hexagonal close-packed Zr; α-rhombohedral B) or, if that comes first, where the other element's vacancies cost nothing. Each method has its own limits, which are named as in r²SCAN. These are outer bounds, which ignore antisites, the host's other compounds and any that the guest would form. A relaxation volume is by how much the defect would swell the crystal at a fixed shape (which the bulk modulus also assumes), from the cell's pressure. The strain energy is roughly what that swelling would take off the solution energy, and hasn't been taken off. A route's highest saddle includes the making of any vacancy, and so is its activation energy in equilibrium, along its easiest direction. Routes and sites that aren't listed aren't compared, and may be lower.", "known_errors": "These solution energies haven't been checked against measurements. Interstitials' barriers in compounds haven't been checked against measurements. In compounds, activation energies were on average 51% off the measured ones, and 9 of 10 were too high. That misses our mark for the values. In tests, a final mesh 1.6 times as dense moved 9 solution energies by 0.03 eV on average (0.9% of their size, and 0.06 eV at most). Cells of twice the size moved 15 solution energies by 0.05 eV on average (1.4% of their size, and 0.19 eV at most). VASP in our DFT code's place moved 9 solution energies by 0.01 eV on average (0.3% of their size, and 0.03 eV at most).", "doubts": ["Some of these results are doubtful; see the notes after them."], "host": {"name": "ZrB₂", "structure": "AlB₂ type", "space_group": "P6/mmm (191)", "r²SCAN lattice constants, Å": [3.168, 3.168, 3.551], "r²SCAN bulk modulus, GPa": 243, "supercell": "192 sites, at least 12.67 Å from their images", "formation energy, eV per atom": {"r²SCAN": -1.07, "PBEsol": -1.08, "RPBE": -1.0, "optB86b-vdW": -1.05}, "r²SCAN mean Bader charges, e": {"Zr": 1.65, "B": -0.83}, "r²SCAN chemical potentials, in eV from the pure elements'": {"Zr-rich": {"Zr": 0.0, "B": -1.6}, "B-rich": {"Zr": -3.2, "B": 0.0}}}, "sites": {"on the Zr site": {"solution energy, eV": {"against pure Zr": {"r²SCAN": 4.65, "PBEsol": 4.76, "RPBE": 4.47, "optB86b-vdW": 4.64}, "Zr-rich": {"r²SCAN": 4.65, "PBEsol": 4.76, "RPBE": 4.47, "optB86b-vdW": 4.64}, "B-rich": {"r²SCAN": 1.45, "PBEsol": 1.52, "RPBE": 1.48, "optB86b-vdW": 1.48}}, "agreement": "r²SCAN, PBEsol, RPBE and optB86b-vdW put its value against pure Zr from 4.47 to 4.76 eV, a spread of 6% of r²SCAN's value.", "in r²SCAN": {"guest's nearest atoms' distances, Å": {"B": [2.54, 2.54, 2.54, 2.54, 2.54, 2.54, 2.54, 2.54, 2.55, 2.55, 2.55, 2.55], "Zr": [3.13, 3.14, 3.14, 3.14, 3.14, 3.14]}, "guest's Bader charge, e": 0.84, "guest's Bader volume, Å³": 10.2, "guest's moment, μB": 0.0, "relaxation volume, Å³": -2.6, "those distances in the perfect crystal, Å": {"B": [2.55, 2.55, 2.55, 2.55, 2.55, 2.55, 2.55, 2.55, 2.55, 2.55, 2.55, 2.55], "Zr": [3.17, 3.17, 3.17, 3.17, 3.17, 3.17]}, "guest's distance from the site, Å": 0.01, "largest move of a host atom, Å": 0.03, "strain energy of the fixed cell, eV": 0.0, "atoms around the guest (x y z from it, Å)": "B -1.57 -0.90 1.78; B 0.00 -1.81 1.78; B -1.57 0.91 1.78; B 1.58 -0.90 1.78; B 0.00 1.82 1.77; B 1.57 0.91 1.77; B -1.57 -0.90 -1.79; B 0.00 -1.81 -1.79; B -1.57 0.91 -1.79; B 1.57 -0.90 -1.79; B 0.00 1.82 -1.79; B 1.57 0.91 -1.79; Zr -1.57 -2.71 -0.01; Zr 1.57 -2.71 -0.01; Zr -3.14 0.01 -0.01; Zr -1.57 2.72 -0.01; Zr 3.14 0.01 -0.01; Zr 1.57 2.72 -0.01"}}, "on the B site": {"solution energy, eV": {"against pure B": {"r²SCAN": 2.77, "PBEsol": 2.88, "RPBE": 2.97, "optB86b-vdW": 2.9}, "Zr-rich": {"r²SCAN": 1.17, "PBEsol": 1.26, "RPBE": 1.47, "optB86b-vdW": 1.32}, "B-rich": {"r²SCAN": 2.77, "PBEsol": 2.88, "RPBE": 2.97, "optB86b-vdW": 2.9}}, "agreement": "r²SCAN, PBEsol, RPBE and optB86b-vdW put its value against pure B from 2.77 to 2.97 eV, a spread of 7% of r²SCAN's value.", "in r²SCAN": {"guest's nearest atoms' distances, Å": {"B": [2.0, 2.0, 2.0]}, "guest's Bader charge, e": -0.6, "guest's Bader volume, Å³": 12.2, "guest's moment, μB": 0.0, "relaxation volume, Å³": 10.1, "those distances in the perfect crystal, Å": {"B": [1.83, 1.83, 1.83]}, "guest's distance from the site, Å": 0.0, "largest move of a host atom, Å": 0.17, "strain energy of the fixed cell, eV": 0.04, "atoms around the guest (x y z from it, Å)": "B -1.73 1.00 0.00; B 0.00 -2.00 0.00; B 1.73 1.00 0.00; Zr 0.00 1.87 1.82; Zr -1.62 -0.94 -1.82; Zr -1.62 -0.94 1.82; Zr 1.62 -0.94 -1.82; Zr 1.62 -0.94 1.82; Zr 0.00 1.87 -1.82; B 3.20 0.01 0.00; B 1.59 -2.78 0.00; B -1.59 -2.78 0.00; B 1.61 2.77 0.00; B -1.61 2.77 0.00; B -3.20 0.01 0.00"}}, "added, as an interstitial": {"solution energy, eV": {"r²SCAN": 7.45, "PBEsol": 7.6, "RPBE": 7.45, "optB86b-vdW": 7.45}, "agreement": "r²SCAN, PBEsol, RPBE and optB86b-vdW put it from 7.45 to 7.60 eV, a spread of 2% of r²SCAN's value.", "in r²SCAN": {"form": "The guest is on a site of B, 0.05 Å from its centre. Empty or shared site: B (1.8 Å from the guest). An atom of B (2.1 Å from the guest) lies off the sites, 1.43 Å from an atom of B. An atom of B (2.1 Å from the guest) lies off the sites, 1.43 Å from an atom of B.", "guest's nearest atoms' distances, Å": {"B": [2.02, 2.02, 2.06, 2.06]}, "guest's moment, μB": 0.0, "relaxation volume, Å³": 22.6, "atoms around the guest (x y z from it, Å)": "B 1.76 0.99 0.00; B 0.02 -2.02 0.00; B -1.32 1.59 0.00; B -2.03 0.35 0.00; Zr 1.65 -0.95 -1.82; Zr 1.65 -0.95 1.82; Zr 0.10 1.91 -1.85; Zr -1.60 -1.04 -1.85; Zr -1.60 -1.04 1.85; Zr 0.10 1.91 1.85; B 3.23 -0.01 0.00; B 1.62 -2.79 0.00; B 1.68 2.78 0.00; B -1.57 -2.84 0.00; B -1.44 3.10 0.00; B -3.40 -0.31 0.00", "strain energy of the fixed cell, eV": 0.2}}}, "compared": {"Zr-rich": {"lowest of these sites": {"r²SCAN": "B site", "PBEsol": "B site", "RPBE": "B site", "optB86b-vdW": "B site"}, "each route's highest saddle over the guest on its lowest site, eV": {"as an interstitial": {"r²SCAN": 9.76, "PBEsol": 9.6, "RPBE": 9.4, "optB86b-vdW": 9.49}, "by Zr vacancies": {"r²SCAN": 13.27, "PBEsol": 13.95, "RPBE": 12.49, "optB86b-vdW": 13.29}}, "lowest of these routes": {"r²SCAN": "as an interstitial", "PBEsol": "as an interstitial", "RPBE": "as an interstitial", "optB86b-vdW": "as an interstitial"}}, "B-rich": {"lowest of these sites": {"r²SCAN": "Zr site", "PBEsol": "Zr site", "RPBE": "Zr site", "optB86b-vdW": "Zr site"}, "each route's highest saddle over the guest on its lowest site, eV": {"as an interstitial": {"r²SCAN": 9.49, "PBEsol": 9.35, "RPBE": 9.39, "optB86b-vdW": 9.32}, "by Zr vacancies": {"r²SCAN": 6.6, "PBEsol": 7.2, "RPBE": 6.51, "optB86b-vdW": 6.81}}, "lowest of these routes": {"r²SCAN": "by Zr vacancies", "PBEsol": "by Zr vacancies", "RPBE": "by Zr vacancies", "optB86b-vdW": "by Zr vacancies"}}}, "notes_on_the_results": {"doubts": ["In r²SCAN the guest and a vacancy on the Zr sites still repel by 0.36 eV when 5.49 Å apart. If that comes from the cell's size, that site's solution, binding and activation energies are off by up to as much.", "The route as an interstitial has doubts, which its own record lists.", "The route by Zr vacancies has doubts, which its own record lists."]}, "run_times": ["r²SCAN relaxation of the perfect supercell, in our DFT code (192 atoms): 78 s on 16 vCPUs (AMD EPYC).", "r²SCAN single points at the full cutoff, on the fine mesh with a search for lower electronic states, and on the coarse mesh, in our DFT code (192 atoms): 706 s on 16 vCPUs (Intel Xeon).", "single points in PBEsol, RPBE, optB86b-vdW, in our DFT code (192 atoms): 275 s on 8 vCPUs (AMD EPYC).", "relaxations of a reference crystal or molecule in each functional, in our DFT code, 8 runs (2 to 36 atoms): 5 to 49 s each on 8 vCPUs (AMD EPYC).", "a search for single sites' forms with the learned potential PET-OMat-S 1.0, which only proposes structures, 2 runs (192 atoms): 144 to 184 s each on 4 vCPUs (AMD EPYC).", "r²SCAN relaxations of one site, in our DFT code, 2 runs (192 atoms): 142 to 157 s each on 8 vCPUs (Intel Xeon 6975P-C).", "r²SCAN single points at the full cutoff, on the fine mesh with a search for lower electronic states, and on the coarse mesh, in our DFT code, 7 runs (192 to 193 atoms): 30 to 43 s each on one H100.", "single points in PBEsol, RPBE, optB86b-vdW, in our DFT code, 3 runs (192 to 193 atoms): 14 to 38 s each on one H100.", "a search for forms and paths with the learned potential PET-OMat-S 1.0, which only proposes structures (193 atoms): 3,907 s on 8 vCPUs (Intel Xeon).", "a stretch of the search for the lowest path, which is many r²SCAN relaxations and elastic bands, in our DFT code, 2 runs (193 atoms): 1,497 to 2,122 s each on one H100.", "a search for forms and paths with the learned potential PET-MAD-S 1.6, which only proposes structures (193 atoms): 15,923 s on 8 vCPUs (AMD EPYC)."]}